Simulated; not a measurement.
{"formula": "C13H8AgF3N2O3S2", "space_group": "P-1", "property": "point defect", "of": {"defect": "O vacancy", "site": ["O", "2i", 0.2898, 0.5266, 0.6436]}, "method": {"name": "HSE06 supercell at one k-point, with the atoms held where r²SCAN+rVV10 left them after a search in PBEsol, and corrected for its size", "program": "VASP 6.6.1, with our DFT code for the band gap and the permittivities, and pydefect 0.10.1 for the correction", "known_error": "Seven anion vacancies' levels were 0.5 eV from measured ones on average."}, "notes": ["Charges from +2 to −2 were calculated, in a supercell of 128 atoms whose images lie 11.4 Å apart. There, at one mean-value k-point, away from Γ, VASP relaxed nine defect structures with PBEsol, and then, with r²SCAN+rVV10, the best at each charge that the defect held. A relaxation stops, often at its first step in the second functional, once it is predicted to gain under 4 meV more in the first or 8 meV in the second, and that gain is counted. One that runs out of steps may have up to 50 meV left. The size correction (after Kumagai and Oba) uses a static permittivity of 3.4 to 4.6 by axis. Of three sites it is on the one that is lowest at a charge of 0, by 0.04 and 0.08 eV in PBEsol. Its other charges were started only there, and on another site its levels may differ.", "The remaining notes are on the crystal's structure and ground state.", "r²SCAN+rVV10 puts Cu's and Ag's filled d levels too high, so such a compound's gap is typically 0.6 to 1.1 eV too narrow, and can close."], "caution": "Some of these results are doubtful; see the notes after them.", "structure": {"cell": {"a": 7.96, "b": 9.724, "c": 10.218, "alpha": 110.65, "beta": 100.42, "gamma": 97.08}, "sites": [["Ag", "2i", 0.2142, 0.3489, 0.3733], ["C", "2i", 0.0125, 0.9818, 0.1951], ["C", "2i", 0.0036, 0.7646, 0.3216], ["C", "2i", 0.1, 0.1565, 0.8742], ["C", "2i", 0.1054, 0.2633, 0.811], ["C", "2i", 0.1227, 0.0123, 0.3291], ["C", "2i", 0.1188, 0.9028, 0.3901], ["C", "2i", 0.2488, 0.5283, 0.1767], ["C", "2i", 0.3257, 0.6336, 0.1313], ["C", "2i", 0.3305, 0.1374, 0.5305], ["C", "2i", 0.3881, 0.7998, 0.833], ["C", "2i", 0.4377, 0.6383, 0.4013], ["C", "2i", 0.4667, 0.7437, 0.2255], ["C", "2i", 0.474, 0.2534, 0.6361], ["O", "2i", 0.1065, 0.6209, 0.8111], ["O", "2i", 0.113, 0.7081, 0.6149], ["O", "2i", 0.2898, 0.5266, 0.6436], ["N", "2i", 0.2407, 0.1446, 0.4125], ["N", "2i", 0.3042, 0.5306, 0.3096], ["H", "2i", 0.0147, 0.0667, 0.149], ["H", "2i", -0.0004, 0.682, 0.37], ["H", "2i", 0.1371, 0.4414, 0.1077], ["H", "2i", 0.187, 0.1818, 0.9781], ["H", "2i", 0.1964, 0.3701, 0.8654], ["H", "2i", 0.2735, 0.6295, 0.0243], ["H", "2i", 0.4743, 0.639, 0.5091], ["H", "2i", 0.4694, 0.1739, 0.8081], ["S", "2i", 0.2033, 0.6463, 0.7115], ["S", "2i", 0.2726, 0.9706, 0.5525], ["F", "2i", 0.3308, 0.9179, 0.9122], ["F", "2i", 0.4863, 0.7522, 0.9232], ["F", "2i", 0.4915, 0.8459, 0.7605]], "relaxed_in": "r²SCAN+rVV10", "starting_structure": "a measured one from the Crystallography Open Database"}, "values": {"stable_charges": null, "transition_levels": null}, "ground_state": {"method": "r²SCAN+rVV10", "program": "our DFT code", "energy_above_hull_meV_per_atom": 294, "magnetic_order": "none"}, "notes_on_the_results": {"notes": ["VASP then ran HSE06 on two of the defect's structures and on the perfect cell, with the atoms held. Those are the states that were stable in r²SCAN or might become so, and the hybrid hasn't tested any other charge. The valence-band top is the perfect cell's highest level, moved by r²SCAN's step from its k-point to the true top, and the gap of 3.4 eV is HSE06's by our DFT code.", "Its levels in HSE06 aren't settled, since not every run finished soundly.", "Counting from the valence-band top, the study from r²SCAN+rVV10's energies, in the same gap, has no level in the gap.", "These further numbers aren't settled. HSE06 has only a state at a charge of 0, and so no level.", "The remaining notes are on the crystal's structure and ground state.", "Its volume ends 6% smaller than in the measured structure from which it began. The calculation leaves out thermal and zero-point expansion."]}, "run_times": {"this_property": ["Our DFT code, r²SCAN single point, 2 runs (64 atoms): 12 s (18 k-points) and 35 s (80 k-points) on 16 vCPUs (AMD EPYC).", "Our DFT code, r²SCAN single point with band energies, 3 runs (64 atoms): from 25 s (36 k-points, bands at 4 k-points) to 35 s (18 k-points, bands at 65 k-points) on 16 vCPUs, summing to 86 s.", "Our DFT code, HSE06 single point with band energies (64 atoms, 12 k-points, bands at 2 k-points): 6.7 min on 32 vCPUs (Intel Xeon).", "Our DFT code, r²SCAN DFPT Γ-point phonons, permittivity and Born charges with their ground state (64 atoms, 36 k-points, further k-points of its own for the field's response): 3.7 min on 16 vCPUs (AMD EPYC).", "pydefect, finite-size charge corrections, 7 runs: 2 to 4 s each on 4 vCPUs, summing to 16 s.", "Its runs, timed or not, include those on the perfect crystal, and the semilocal search for the defect's structures."]}}